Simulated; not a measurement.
{"formula": "MgCdTe2", "space_group": "P3m1", "property": "surface energy and band edges", "of": {"face": "(1 1 -2 0)", "termination": "MgCdTe2, with MgCdTe2 at 2.29 Å beneath it as cut"}, "method": {"name": "r²SCAN+rVV10 on a slab, with HSE06 for the band edges that are marked so", "program": "dft", "known_error": "In our tests on ten faces, ionisation energies were on average 0.4 eV off in HSE06 and 0.8 in r²SCAN, and up to 1.1 and 1.7 too low (MgO), and seven faces' affinities 0.3 and 0.4 eV off on average, and up to 0.9 and 1.2; the surface energy is untested."}, "notes": ["The cut breaks 3.4 Cd–Te (2.82 Å) and 3.4 Mg–Te (2.79 Å) bonds per nm², for the two new faces together.", "The slab is bare and stoichiometric. A learned potential (PET-OMat) chose its cut and starting positions, from which r²SCAN+rVV10 relaxed it, with its middle held. A reconstruction may have been missed.", "The remaining notes are on the crystal's structure and ground state.", "The gap in r²SCAN+rVV10 is typically 20 to 30% too narrow, by our tests.", "With spin–orbit coupling a gap in r²SCAN+rVV10 is usually too narrow, so it needn't be nearer the real one than the gap without."], "values": {"surface_energy_J_per_m2": 0.39, "ionisation_energy_eV": 5.73, "electron_affinity_eV": 3.87, "ionisation_energy_hse06_eV": 5.95, "electron_affinity_hse06_eV": 3.73, "gap_at_face_eV": 1.85, "tensile_surface_stress_averaged_over_directions_N_per_m": 0.3, "outer_atoms_move_out_from_slab_middle_A": {"Mg": -0.58, "Cd": -0.58, "Te": {"least": 0.15, "greatest": 0.25}}}, "structure": {"cell": {"a": 4.584, "c": 7.483}, "sites": [["Mg", "1a", 0, 0, 0], ["Cd", "1b", "1/3", "2/3", 0.4951], ["Te", "1a", 0, 0, 0.6266], ["Te", "1b", "1/3", "2/3", 0.1175]], "relaxed_in": "r²SCAN+rVV10", "starting_structure": "a calculated one from the Alexandria database", "slab": {"atoms": 40, "thickness_A": 22.9, "surface_cell": {"a": 7.48, "b": 7.94, "gamma": 90.0}}}, "ground_state": {"method": "r²SCAN+rVV10", "program": "dft", "energy_above_hull_meV_per_atom": 4, "magnetic_order": "none"}, "notes_on_the_results": {"notes": ["The values leave out spin–orbit coupling, which takes the crystal's gap from 1.85 to 1.60 eV, and can move both band edges."]}, "run_times": {"this_property": ["The learned potential PET-OMat, first guess at the structure, which DFT may not use (4 atoms): 10 s on 4 vCPUs (AMD EPYC).", "The learned potential PET-OMat, screening and relaxations of candidate slabs, 4 runs (at most 128 atoms): from 30 s (1 face) to 2.2 min (12 faces) on 16 vCPUs, summing to 4.1 min.", "r²SCAN+rVV10 relaxation in a fixed cell, 4 runs (cell with vacuum): from 19 s (16 atoms, 12 k-points, 5 steps) to 58 s (40 atoms, 9 k-points, 4 steps) on 16 vCPUs (AMD EPYC), summing to 2.6 min.", "r²SCAN+rVV10 single point, 11 runs: from 19 s (24 atoms, 15 k-points, cell with vacuum) to 3.5 min (48 atoms, 42 k-points, cell with vacuum) on 16 vCPUs (AMD EPYC), summing to 13 min.", "r²SCAN+rVV10 single point, 10 runs: from 9 s (4 atoms, 105 k-points) to 1.9 min (4 atoms, 1,596 k-points) on 4 vCPUs (AMD EPYC), summing to 6.3 min.", "r²SCAN+rVV10 single point with band energies, 2 runs (cell with vacuum): 47 s (24 atoms, 15 k-points, bands at 22 k-points) and 1.7 min (40 atoms, 9 k-points, bands at 20 k-points) on 16 vCPUs (AMD EPYC).", "r²SCAN+rVV10 single point with band energies (4 atoms, 75 k-points, bands at 1 k-point): 6 s on 4 vCPUs (AMD EPYC).", "HSE06 single point with band energies (4 atoms, 75 k-points, bands at 1 k-point): 14 s on 16 vCPUs (AMD EPYC).", "HSE06 single point, 2 runs (cell with vacuum): 3.5 min (16 atoms, 6 k-points) and 14 min (28 atoms, 4 k-points) on 16 vCPUs (AMD EPYC).", "Together these used 11 vCPU-hours.", "These runs were for 5 cuts of its faces together."]}}